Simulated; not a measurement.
{"formula": "Cs8HBr4Cl3", "space_group": "R-3m", "property": "Bader charges", "method": {"name": "r²SCAN+rVV10, with Bader's analysis of the density", "program": "our DFT code", "known_error": "In our tests on over 100 crystals, our DFT code's and VASP's mean charges of an element differed by 0.01 e in the median, and by about 0.3 e at most, in perchlorates, where our DFT code's match a calculation with all the electrons."}, "notes": ["A Bader charge is not an oxidation state: in a salt it's usually smaller, and in an alloy it also counts how the atoms share the space.", "Our own script averages the atoms' charges, and gives any maximum of the density on a bond between two like atoms of a non-metal or metalloid to those atoms.", "The remaining notes are on the crystal's structure and ground state.", "The gap in r²SCAN+rVV10 is typically 20 to 30% too narrow, by our tests."], "values": {"mean_charges_e": {"Cs": 0.83, "H": -0.78, "Br": -0.83, "Cl": -0.85}, "mean_basin_volumes_Å3": {"Cs": 41.1, "H": 26.1, "Br": 48.0, "Cl": 39.5}}, "structure": {"cell": {"a": 9.925, "c": 24.341}, "sites": [["Cs", "6c", 0, 0, 0.2543], ["Cs", "18h", 0.1626, 0.8374, 0.0772], ["H", "3a", 0, 0, 0], ["Br", "3b", 0, 0, 0.5], ["Br", "9d", 0.5, 0, 0.5], ["Cl", "9e", 0.5, 0, 0]], "relaxed_in": "r²SCAN+rVV10", "starting_structure": "a calculated one from the Alexandria database"}, "ground_state": {"method": "r²SCAN+rVV10", "program": "our DFT code", "energy_above_hull_meV_per_atom": 45, "magnetic_order": "none"}, "notes_on_the_results": {"notes": ["The basins leave out 4% of the cell, where the density is under 0.001 electrons per bohr³."]}, "run_times": {"this_property": ["Our DFT code, r²SCAN+rVV10 single point with Bader charges (16 atoms, 4×4×4 k-mesh): 18 s on 4 vCPUs (AMD EPYC)."]}}